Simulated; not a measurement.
{"formula": "V2NiPd9", "space_group": "P4/mmm", "property": "a calculation that gave no result", "of": {"calculation": "magnetocrystalline anisotropy", "settings": {"functional": "r2SCAN", "self-consistent": false}}, "method": {"name": "magnetocrystalline anisotropy, for the crystal as relaxed in r²SCAN", "program": "dft"}, "notes": ["The remaining notes are on the crystal's structure and ground state.", "r²SCAN can give a metal moments that are too large, or that the real one lacks, and can choose the wrong order."], "structure": {"cell": {"a": 3.854, "c": 11.639}, "sites": [["V", "2g", 0, 0, 0.3266], ["Ni", "1a", 0, 0, 0], ["Pd", "1c", 0.5, 0.5, 0], ["Pd", "2e", 0, 0.5, 0.5], ["Pd", "2h", 0.5, 0.5, 0.3344], ["Pd", "4i", 0, 0.5, 0.168]], "relaxed_in": "r²SCAN", "starting_structure": "a calculated one from the Alexandria database"}, "ground_state": {"method": "r²SCAN", "program": "dft", "energy_above_hull_meV_per_atom": 31, "magnetic_order": "antiferromagnetic"}, "notes_on_the_results": {"notes": ["The anisotropy is not settled, since in r²SCAN the spins don't keep the calculated order."]}, "run_times": {"this_calculation": ["r²SCAN single point with force-theorem magnetic anisotropy (24 atoms, 147 k-points, spin-polarised): 2.3 min on 16 vCPUs (AMD EPYC)."]}}